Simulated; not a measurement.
{"formula": "Ba2RhO4", "space_group": "I4/mmm", "property": "surface energy and work function", "of": {"face": "(1 0 1)", "terminations": ["O, with Ba at 0.55 Å beneath it as cut", "Ba, with O at 0.77 Å beneath it as cut"]}, "method": {"name": "r²SCAN on a slab", "program": "dft", "known_error": "In our r²SCAN tests on four faces of Fe and Ni, work functions were 0.25 to 1.0 eV too low, and Fe's mean surface energy matched measurement; other magnets' are untested."}, "notes": ["The slab was started in the crystal's magnetic order, and no other was tried at the face.", "The surface stress is rough: in our test on one face of a metal, it went from 0.8 to 1.9 N/m with the mesh and the thickness.", "The moments are sizes, for each element's outermost atoms, however deep those lie. Each is within a sphere whose radius is about 0.4 of its atom's shortest bond, so a change in that bond at the face changes the value by that alone.", "The cut breaks 28.7 Ba–O (2.78 to 2.83 Å) and 3.6 Rh–O (2.00 Å) bonds per nm², for the two new faces together.", "The slab's two sides differ, so its energy and stress are their means, and any pair of numbers is in the order of the terminations.", "The slab is bare and stoichiometric. A learned potential (PET-OMat) chose its cut and starting positions, from which r²SCAN relaxed it, with its middle held. A reconstruction may have been missed, and no other thickness was tried.", "The remaining notes are on the crystal's structure and ground state.", "Without a U, r²SCAN can turn an insulating oxide or halide with moments into a metal.", "r²SCAN can give a metal moments that are too large, or that the real one lacks, and can choose the wrong order."], "caution": "The crystal's structure or ground state is in some doubt; see the notes after the results.", "values": {"mean_surface_energy_J_per_m2": 1.16, "work_function_eV": [3.74, 1.9], "mean_tensile_surface_stress_averaged_over_directions_N_per_m": 1.6, "outer_atoms_move_out_from_slab_middle_A": [{"O": -0.11}, {"Ba": -0.16}], "moment_within_spheres_of_topmost_atoms_μB": [{"Rh": 0.76}, {"Rh": 1.0}], "their_moment_within_spheres_in_the_crystal_μB": [{"Rh": 0.59}, {"Rh": 0.59}]}, "structure": {"cell": {"a": 4.005, "c": 13.319}, "sites": [["Ba", "4e", 0, 0, 0.3556], ["Rh", "2a", 0, 0, 0], ["O", "4c", 0, 0.5, 0], ["O", "4e", 0, 0, 0.1538]], "relaxed_in": "r²SCAN", "starting_structure": "a calculated one, made by putting other elements into a structure from the Materials Project or the Crystallography Open Database and relaxing it with the learned potential PET-OMat", "slab": {"atoms": 21, "thickness_A": 11.5, "surface_cell": {"a": 4.01, "b": 7.24, "gamma": 106.1}}}, "ground_state": {"method": "r²SCAN", "program": "dft", "energy_above_hull_meV_per_atom": 10, "magnetic_order": "ferromagnetic", "kind_of_order_is_decided_in_this_method": false}, "notes_on_the_results": {"notes": ["Another cut of this face gives 1.04 J/m², as the mean of its two sides.", "Another cut of this face gives 1.09 J/m².", "The remaining notes are on the crystal's structure and ground state.", "The magnetic order is undecided, since the lowest states are too close to rank with confidence.", "The ground state leaves out spin–orbit coupling, which is strong on Rh, and can change or remove the moments, and with them the order and any gap."]}, "run_times": {"this_property": ["The learned potential PET-OMat, first guess at the structure, which DFT may not use (7 atoms): 10 s on 4 vCPUs (Intel Xeon).", "The learned potential PET-OMat, screening and relaxations of candidate slabs, 3 runs (at most 96 atoms): from 42 s (1 face) to 3.2 min (13 faces) on 16 vCPUs, summing to 4.8 min.", "r²SCAN relaxation in a fixed cell, 5 runs (spin-polarised, cell with vacuum): from 18 s (14 atoms, 81 k-points, 4 steps) to 3.6 min (42 atoms, 25 k-points, 8 steps) on 16 vCPUs (AMD EPYC), summing to 9.2 min.", "r²SCAN single point, 9 runs (spin-polarised): from 20 s (14 atoms, 196 k-points, cell with vacuum) to 3.5 min (42 atoms, 56 k-points, cell with vacuum) on 16 vCPUs (AMD EPYC), summing to 12 min.", "r²SCAN single point with band energies (28 atoms, 100 k-points, bands at 26 k-points, spin-polarised, cell with vacuum): 2.5 min on 16 vCPUs (AMD EPYC).", "Together these used 7.7 vCPU-hours.", "These runs were for 5 cuts of its faces together."]}}